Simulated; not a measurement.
{"formula": "Ca3YAg4", "space_group": "P4/mmm", "property": "electric field gradients and quadrupole couplings", "method": {"name": "r²SCAN", "program": "dft", "known_error": "In our tests on 74 crystals, 83 quadrupole couplings of various elements lay typically 10% from the measured ones, and within 25% four times in five, though small ones can be far off."}, "notes": ["The gradients are for atoms at rest. Vzz is the tensor's principal value of largest size. A coupling is the size of eQVzz/h, for the isotope's tabulated quadrupole moment Q (Stone, IAEA, INDC(NDS)-0833, 2021). A site's number counts its element's sites in the structure's order."], "caution": "Some of these results are doubtful; see the notes after them.", "values": {"sites": {"Ca1": {"Vzz_1e21_V_per_m2": -0.1, "asymmetry": 0.0, "Vzz_axis": "along c", "isotope": "43Ca", "quadrupole_coupling_size_MHz": 0.1, "highest_NQR_line_MHz": 0.021}, "Ca2": {"Vzz_1e21_V_per_m2": -0.45, "asymmetry": 0.0, "Vzz_axis": "along c", "isotope": "43Ca", "quadrupole_coupling_size_MHz": 0.443, "highest_NQR_line_MHz": 0.095}, "Y": {"Vzz_1e21_V_per_m2": 1.27, "asymmetry": 0.0}, "Ag1": {"Vzz_1e21_V_per_m2": 0.6, "asymmetry": 0.0}, "Ag2": {"Vzz_1e21_V_per_m2": -0.77, "asymmetry": 0.0}}}, "structure": {"cell": {"a": 3.672, "c": 14.682}, "sites": [["Ca", "1a", 0, 0, 0], ["Ca", "2g", 0, 0, 0.252], ["Y", "1b", 0, 0, 0.5], ["Ag", "2h", 0.5, 0.5, 0.1248], ["Ag", "2h", 0.5, 0.5, 0.3856]], "relaxed_in": "r²SCAN", "starting_structure": "a calculated one from the Alexandria database"}, "ground_state": {"method": "r²SCAN", "program": "dft", "energy_above_hull_meV_per_atom": 23, "magnetic_order": "none"}, "notes_on_the_results": {"notes": ["At Ca1, a coarser mesh of k-points changes the gradient by 32%.", "At Y, Ag1 and Ag2, a coarser mesh of k-points may change the gradient by up to a quarter, or by 0.04 × 10²¹ V/m² where it is small."]}, "run_times": {"this_property": ["r²SCAN single point with electric field gradients (8 atoms, 1,936 k-points): 13 s on 16 vCPUs (AMD EPYC).", "r²SCAN single point with electric field gradients (8 atoms, 864 k-points): 26 s on 4 vCPUs (AMD EPYC).", "Together these used 5.2 vCPU-minutes."]}}